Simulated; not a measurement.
{"formula": "CuScOSe", "space_group": "P4/nmm", "property": "Seebeck coefficient against doping and temperature", "of": {"carriers": "electrons"}, "method": {"name": "Boltzmann equation at a constant relaxation time, on HSE06's bands with spin–orbit coupling", "program": "The DFT code and BoltzTraP2 26.3.1", "known_error": "In our only tests with gaps over 1 eV in r²SCAN, on three oxides and TiCoSb, whose gaps reach 2.2 eV, it fell short of all 14 measured coefficients, typically by a third. Our tests had bands that were fitted to HSE06's levels at fewer k-points. Our checks add no k-points between the lines that a note describes, so a value can occasionally be off by several times what they show, above all where many bands cross near an edge, as in a supercell."}, "notes": ["Each mass is that of one parabolic band with as many electrons and the same conductivity or Seebeck coefficient.", "The values without an axis are for grains of all orientations side by side.", "While one sign of carrier conducts, the coefficient depends on how the relaxation time changes with energy, and not on its length. The second set of values has scattering in proportion to the density of states, which in doped crystals missed measurements by more, nearly always falling short, and sometimes had the wrong sign.", "Doping only moves the Fermi level in the static crystal's bands, which is crude at 10²¹ per cm³. Phonon drag and polarons are left out, and whether the crystal can be so doped or so heated isn't calculated.", "The remaining notes are on the crystal's structure and ground state.", "r²SCAN puts Cu's and Ag's filled d levels too high, so such a compound's gap is typically 0.6 to 1.1 eV too narrow, and can close."], "caution": "Some of these results are doubtful; see the notes after them.", "values": {"net_doping_per_cm3": [1e+18, 1e+19, 1e+20, 1e+21], "seebeck_coefficient_microvolt_per_K": {"300 K": [-663, -465, -271, -104], "600 K": [-748, -549, -352, -163], "900 K": [-789, -591, -393, -198]}, "seebeck_coefficient_with_scattering_by_density_of_states_microvolt_per_K": {"300 K": [-617, -419, -227, -83], "600 K": [-711, -513, -317, -139], "900 K": [-760, -562, -364, -175]}, "seebeck_coefficient_by_axis_microvolt_per_K": {"a": {"300 K": [-649, -451, -257, -98], "600 K": [-744, -546, -350, -169], "900 K": [-798, -599, -402, -211]}, "c": {"300 K": [-687, -489, -293, -111], "600 K": [-752, -554, -355, -156], "900 K": [-778, -579, -380, -179]}}, "conductivity_over_relaxation_time_1e18_per_ohm_m_s": {"300 K": [0.023, 0.23, 2.2, 22], "600 K": [0.022, 0.22, 2.2, 21], "900 K": [0.021, 0.21, 2.1, 20]}, "conductivity_over_relaxation_time_by_axis_1e18_per_ohm_m_s": {"a": {"300 K": [0.021, 0.21, 2.0, 17], "600 K": [0.018, 0.18, 1.8, 17], "900 K": [0.018, 0.18, 1.8, 18]}, "c": {"300 K": [0.026, 0.26, 2.7, 30], "600 K": [0.028, 0.28, 2.8, 29], "900 K": [0.027, 0.27, 2.6, 26]}}, "fermi_level_above_the_conduction_band_bottom_eV": {"300 K": [-0.13, -0.07, -0.01, 0.09], "600 K": [-0.32, -0.2, -0.08, 0.07], "900 K": [-0.53, -0.35, -0.17, 0.03]}, "conductivity_mass_in_electron_masses": {"300 K": [1.2, 1.2, 1.3, 1.3], "600 K": [1.3, 1.3, 1.3, 1.3], "900 K": [1.4, 1.4, 1.4, 1.4]}, "seebeck_mass_in_electron_masses": {"300 K": [3.7, 3.7, 3.7, 3.8], "600 K": [3.6, 3.6, 3.6, 3.4], "900 K": [3.3, 3.3, 3.3, 3.1]}, "highest_power_factor_over_relaxation_time_1e10_W_per_m_K2_s": {"300 K": 24, "600 K": 56, "900 K": 79}, "doping_at_that_power_factor_per_cm3": {"300 K": 6e+20, "600 K": 1e+21, "900 K": 1e+21}, "seebeck_coefficient_at_that_power_factor_microvolt_per_K": {"300 K": -136, "600 K": -163, "900 K": -198}, "gap_of_these_bands_eV": 2.19}, "structure": {"origin_choice": 2, "cell": {"a": 3.68, "c": 8.712}, "sites": [["Cu", "2a", 0.75, 0.25, 0], ["Sc", "2c", 0.25, 0.25, 0.3852], ["O", "2b", 0.75, 0.25, 0.5], ["Se", "2c", 0.25, 0.25, 0.8054]], "relaxed_in": "r²SCAN", "starting_structure": "a calculated one from the Open Quantum Materials Database"}, "ground_state": {"method": "r²SCAN", "program": "dft", "energy_above_hull_meV_per_atom": 61, "magnetic_order": "none"}, "notes_on_the_results": {"notes": ["HSE06's levels were calculated at every k-point. A rough fit to them, from r²SCAN's bands, served only to choose the first of those k-points.", "The bands have a gap of 2.19 eV, against a gap of 1.45 eV in r²SCAN with spin–orbit coupling.", "Within 0.3 eV of their bottom, the conduction bands have minima at a point near k = (0.41, 0.41, 0) (4 valleys), at a point near k = (0.5, 0.36, 0) (4 valleys, 0.05 eV higher) and at Γ (one valley, 0.13 eV higher). Here k is in the reciprocal axes of the conventional cell. Valleys with a barrier of under 15 meV between them count as one. Where two bands cross, the interpolation can make the crossing look like a valley.", "The sums count the calculated bands' states within 1.2 eV of the band edges, with BoltzTraP2's limit on the Fermi function's argument (fd._FD_XMAX) set to 60. For the second set, our script finds the mean squared velocity at each energy in bins of 0.005 meV, on up to eight randomly shifted k-meshes.", "BoltzTraP2 interpolated the bands from 843 k-points that symmetry leaves distinct, and misses further points near the edges by about 1 meV. The crystal's lattice planes lie up to 8.7 Å apart, so each k-point near a band edge was put on a line of 12 across the zone, at right angles to those planes. As a check, the sums were repeated with lines of half as many, and with a Fourier series that is smoother from one line to the next, each time with other random shifts. That changes the given tables of Seebeck coefficients and conductivities by 1% or less, with a coefficient's size taken as at least 86 μV/K and at most 500.", "The highest power factor is sought among the dopings of 10¹⁷ to 10²¹ per cm³ that give the coefficient the carriers' own sign, and leave the Fermi level within 0.5 eV of the gap. At 600 and 900 K it is still rising at one of those limits."]}, "run_times": {"this_property": ["r²SCAN+SOC single point with band energies, 6 runs (8 atoms, 72 k-points): from 10 s (bands at 40 k-points) to 25 s (bands at 106 k-points) on 16 vCPUs (Intel Xeon), summing to 80 s.", "r²SCAN+SOC single point with band energies, 2 runs (8 atoms, 72 k-points): 13 s (bands at 10 k-points) and 16 s (bands at 9 k-points) on 4 vCPUs (Intel Xeon).", "Gaussian-process model of a hybrid's correction to the bands, 4 runs: 1 to 2 s each on 4 vCPUs (Intel Xeon), summing to 7 s.", "HSE06+SOC single point with band energies, 3 runs (8 atoms, 36 k-points, light settings): from 42 s (bands at 14 k-points) to 63 s (bands at 18 k-points) on 16 vCPUs (Intel Xeon), summing to 2.5 min.", "HSE06+SOC single point with band energies, 7 runs (8 atoms, 36 k-points, light settings): from 87 s (bands at 16 k-points) to 14 min (bands at 154 k-points) on 16 vCPUs (Intel Xeon), summing to 49 min.", "BoltzTraP2, band interpolation and Boltzmann transport, 3 runs (8 atoms, 9 bands): from 28 s to 28 s (both of those: 843 irreducible k-points) on 4 vCPUs (AMD EPYC), summing to 84 s.", "BoltzTraP2, band interpolation and search for valleys (8 atoms, 9 bands, 431 irreducible k-points): 7 s on 4 vCPUs (AMD EPYC).", "Together these used 14 vCPU-hours."]}}